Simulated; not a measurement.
{"formula": "Ni4Mo4O17(O2)", "space_group": "P1", "property": "band gap", "method": {"name": "HSE06, without phonons or spin–orbit coupling", "program": "dft", "known_error": "In our tests on 44 magnetic insulators of 3d metals, HSE06 missed the measured gap, mostly an edge of absorption, by 0.7 eV on average, and was usually too wide."}, "notes": ["Whether the gap is direct is judged in the zone of the magnetic cell, which is twice as large as the crystal's primitive cell and folds its bands.", "The remaining notes are on the crystal's structure and ground state.", "r²SCAN+U can choose the wrong magnetic order, or give one to a crystal that really has none."], "caution": "The crystal's structure or ground state is in some doubt; see the notes after the results.", "values": {"band_gap_eV": 2.19, "gap_type": "direct", "least_direct_gap_eV": 2.19, "sizes_of_the_largest_moments_within_atomic_spheres_μB": {"Ni": 1.89, "O": 1.39}}, "structure": {"cell": {"a": 6.813, "b": 6.866, "c": 9.24, "alpha": 76.84, "beta": 84.47, "gamma": 75.92}, "sites": [["Ni", "1a", 0, 0, 0], ["Ni", "1a", 0.0368, 0.1809, 0.2711], ["Ni", "1a", 0.3272, 0.4887, 0.6749], ["Ni", "1a", 0.3839, 0.667, 0.9422], ["Mo", "1a", 0.1929, 0.6354, 0.2873], ["Mo", "1a", 0.1983, 0.0296, 0.655], ["Mo", "1a", 0.4412, 0.1322, 0.0251], ["Mo", "1a", 0.9396, 0.5374, 0.9191], ["O", "1a", 0.0376, 0.4619, 0.296], ["O", "1a", 0.0313, 0.5244, 0.7381], ["O", "1a", 0.0538, 0.8998, 0.2223], ["O", "1a", 0.066, 0.7001, 0.9847], ["O", "1a", 0.1104, 0.0561, 0.4787], ["O", "1a", 0.2811, 0.6091, 0.4632], ["O", "1a", 0.3199, 0.9673, 0.9576], ["O", "1a", 0.3378, 0.1466, 0.2036], ["O", "1a", 0.3361, 0.7641, 0.7188], ["O", "1a", 0.3513, 0.2049, 0.6475], ["O", "1a", 0.3942, 0.3835, 0.9009], ["O", "1a", 0.4031, 0.5812, 0.1649], ["O", "1a", 0.6516, 0.4491, 0.6132], ["O", "1a", 0.6815, 0.6411, 0.9136], ["O", "1a", 0.7002, 0.03, 0.0348], ["O", "1a", 0.7064, 0.5857, 0.5243], ["O", "1a", 0.7717, 0.2132, 0.3097], ["O", "1a", 0.9898, 0.2836, 0.0397], ["O", "1a", 0.9869, 0.0832, 0.7767]], "relaxed_in": "r²SCAN+U (U = 2.4 eV on Ni and 2.7 eV on Mo)", "starting_structure": "a calculated one from the Alexandria database"}, "ground_state": {"method": "r²SCAN+U", "program": "dft", "energy_above_hull_meV_per_atom": 79, "band_gap_eV": 0.82, "magnetic_order": "antiferromagnetic"}, "notes_on_the_results": {"notes": ["The remaining notes are on the crystal's structure and ground state.", "The crystal holds O₂ or O₃ units that are hardly reduced. They gain from oxygen's fitted energy without having reacted, so it looks more stable than it is."]}, "run_times": {"this_property": ["HSE06 single point with band energies (54 atoms, 8 k-points, bands at 4 k-points, spin-polarised): 3.0 min on 32 vCPUs (AMD EPYC)."]}}